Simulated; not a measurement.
{"material": "amorphous Nb₀.₈La₀.₂O₂.₃ on GaN", "family": "amorphous insulators on GaN and silicon carbide", "design": {"channel": "GaN", "host": "Nb", "guest": "La", "share": 0.2, "nitrogen": 0}, "what": "one periodic stack of amorphous Nb₀.₈La₀.₂O₂.₃ and GaN(0001), with two interfaces", "formula": "Ga120La6Nb24H18N120O78", "method": "Quenched from the melt with the learned potential PET-MAD, and partly relaxed in r²SCAN with the channel's inner planes held. The barriers use this stack's line-up, HSE06 edges for the channel, and dielectric-dependent PBE0 edges for the vibrating glass. The channel is two mirrored halves, whose backs are capped with hydrogen and face each other across a gap.", "check_against_measurements": {"summary": "Barriers for holes were compared with 18 photoemission values from three groups, mostly of simple oxides on GaN. A change of insulator within one group's values was 0.63 eV off, against 1.03 eV for predicting no change, but among the metal oxides alone it was hardly better than predicting no change. Barriers for electrons failed the same check (1.6 eV off, no better than no change), and oxynitrides, the interface's own dipole and the other properties are unchecked.", "properties": {"barrier for holes": {"bar": "missed, with an error in a change of 0.63 eV, where 0.5 was allowed and predicting no change gives 1.03", "least_change_taken_as_resolved": "0.65 eV"}}, "failed": {"barrier for electrons": "an error in a change of 1.63 eV, against a bar of 0.50 and 1.60 for predicting no change"}}, "known_limit": "Against 12 measured cases on GaN and SiC, ten of this method's conduction edges were within about 0.8 eV, as often high as low. MgO's was about 3 eV too low, and that of an oxide of Al and Ti 1.5 eV too high. So a change in the barrier for electrons between insulators was no better than predicting none.", "caveats": ["By our own rule, a cell is partly crystallised if its cations' strongest Bragg peak is over half a perfect crystal's. Glassy ones have 0.15 to 0.4 of it, and some lie between.", "The hybrid's gaps of these glasses can miss those of real films by about 2 eV either way. Silica's is 9.9 eV against a measured 8.9 (Afanas'ev and Stesmans, 2000), and MgO's barriers on GaN are 2.3 eV for holes and 0.1 for electrons, against a measured 1.2 and 2.8 (Supardan and colleagues, 2019)."], "quench_ps": 13.8, "partly_crystallised": false, "strongest_bragg_peak_of_the_cations": 0.248, "barriers_ev": {"electrons": 0.849, "holes": 1.257}, "r2scan_gap_at_one_k_point_ev": 2.425, "largest_force_left_ev_angstrom": 0.064, "structure_from_learned_potential": {"lattice_angstrom": [[9.567, 5.524, 0.0], [-9.567, 5.524, 0.0], [0.0, 0.0, 46.96]], "sites_fractional": [["Ga", 0.9996, 0.4979, 0.6003], ["Ga", 0.1628, 0.8321, 0.5984], ["Ga", 0.9955, 0.9999, 0.5956], ["Ga", 0.1657, 0.331, 0.5983], ["Ga", 0.3327, 0.6688, 0.5962], ["Ga", 0.3332, 0.1657, 0.5936], ["Ga", 0.4943, 0.4999, 0.5974], ["Ga", 0.6648, 0.8345, 0.5971], ["Ga", 0.4996, 0.0028, 0.5952], ["Ga", 0.6642, 0.3405, 0.5974], ["Ga", 0.8292, 0.6636, 0.5985], ["Ga", 0.8334, 0.168, 0.5969], ["N", 0.1636, 0.6668, 0.5849], ["N", 0.3294, 0.9955, 0.5834], ["N", 0.1637, 0.1649, 0.5833], ["N", 0.3282, 0.4982, 0.5837], ["N", 0.5001, 0.8359, 0.5827], ["N", 0.4971, 0.3362, 0.5825], ["N", 0.6646, 0.6665, 0.5847], ["N", 0.83, 0.9998, 0.583], ["N", 0.6674, 0.1738, 0.584], ["N", 0.8361, 0.5027, 0.5845], ["N", 0.9958, 0.831, 0.584], ["N", 0.0011, 0.3325, 0.5843], ["Ga", 0.1655, 0.6662, 0.5429], ["Ga", 0.3323, 0.9983, 0.5417], ["Ga", 0.1657, 0.167, 0.5417], ["Ga", 0.3325, 0.4992, 0.5422], ["Ga", 0.5002, 0.8334, 0.5417], ["Ga", 0.5006, 0.3346, 0.5415], ["Ga", 0.6669, 0.6667, 0.5426], ["Ga", 0.8326, 0.9999, 0.5418], ["Ga", 0.6674, 0.1684, 0.5422], ["Ga", 0.8346, 0.5007, 0.5428], ["Ga", 0.9993, 0.8324, 0.5424], ["Ga", 0.0006, 0.3337, 0.5427], ["N", 0.0, 0.5, 0.5285], ["N", 0.1667, 0.8333, 0.5285], ["N", 0.0, 0.0, 0.5285], ["N", 0.1667, 0.3333, 0.5285], ["N", 0.3333, 0.6667, 0.5285], ["N", 0.3333, 0.1667, 0.5285], ["N", 0.5, 0.5, 0.5285], ["N", 0.6667, 0.8333, 0.5285], ["N", 0.5, 0.0, 0.5285], ["N", 0.6667, 0.3333, 0.5285], ["N", 0.8333, 0.6667, 0.5285], ["N", 0.8333, 0.1667, 0.5285], ["Ga", 0.0, 0.5, 0.4869], ["Ga", 0.1667, 0.8333, 0.4869], ["Ga", 0.0, 0.0, 0.4869], ["Ga", 0.1667, 0.3333, 0.4869], ["Ga", 0.3333, 0.6667, 0.4869], ["Ga", 0.3333, 0.1667, 0.4869], ["Ga", 0.5, 0.5, 0.4869], ["Ga", 0.6667, 0.8333, 0.4869], ["Ga", 0.5, 0.0, 0.4869], ["Ga", 0.6667, 0.3333, 0.4869], ["Ga", 0.8333, 0.6667, 0.4869], ["Ga", 0.8333, 0.1667, 0.4869], ["N", 0.1667, 0.6667, 0.4732], ["N", 0.3333, 1.0, 0.4732], ["N", 0.1667, 0.1667, 0.4732], ["N", 0.3333, 0.5, 0.4732], ["N", 0.5, 0.8333, 0.4732], ["N", 0.5, 0.3333, 0.4732], ["N", 0.6667, 0.6667, 0.4732], ["N", 0.8333, 1.0, 0.4732], ["N", 0.6667, 0.1667, 0.4732], ["N", 0.8333, 0.5, 0.4732], ["N", 0.0, 0.8333, 0.4732], ["N", 1.0, 0.3333, 0.4732], ["Ga", 0.1667, 0.6667, 0.4316], ["Ga", 0.3333, 1.0, 0.4316], ["Ga", 0.1667, 0.1667, 0.4316], ["Ga", 0.3333, 0.5, 0.4316], ["Ga", 0.5, 0.8333, 0.4316], ["Ga", 0.5, 0.3333, 0.4316], ["Ga", 0.6667, 0.6667, 0.4316], ["Ga", 0.8333, 1.0, 0.4316], ["Ga", 0.6667, 0.1667, 0.4316], ["Ga", 0.8333, 0.5, 0.4316], ["Ga", 0.0, 0.8333, 0.4316], ["Ga", 1.0, 0.3333, 0.4316], ["N", 0.0, 0.5, 0.4179], ["N", 0.1667, 0.8333, 0.4179], ["N", 0.0, 0.0, 0.4179], ["N", 0.1667, 0.3333, 0.4179], ["N", 0.3333, 0.6667, 0.4179], ["N", 0.3333, 0.1667, 0.4179], ["N", 0.5, 0.5, 0.4179], ["N", 0.6667, 0.8333, 0.4179], ["N", 0.5, 0.0, 0.4179], ["N", 0.6667, 0.3333, 0.4179], ["N", 0.8333, 0.6667, 0.4179], ["N", 0.8333, 0.1667, 0.4179], ["Ga", 0.0, 0.5, 0.3763], ["Ga", 0.1667, 0.8333, 0.3763], ["Ga", 0.0, 0.0, 0.3763], ["Ga", 0.1667, 0.3333, 0.3763], ["Ga", 0.3333, 0.6667, 0.3763], ["Ga", 0.3333, 0.1667, 0.3763], ["Ga", 0.5, 0.5, 0.3763], ["Ga", 0.6667, 0.8333, 0.3763], ["Ga", 0.5, 0.0, 0.3763], ["Ga", 0.6667, 0.3333, 0.3763], ["Ga", 0.8333, 0.6667, 0.3763], ["Ga", 0.8333, 0.1667, 0.3763], ["N", 0.1667, 0.6667, 0.3626], ["N", 0.3333, 1.0, 0.3626], ["N", 0.1667, 0.1667, 0.3626], ["N", 0.3333, 0.5, 0.3626], ["N", 0.5, 0.8333, 0.3626], ["N", 0.5, 0.3333, 0.3626], ["N", 0.6667, 0.6667, 0.3626], ["N", 0.8333, 1.0, 0.3626], ["N", 0.6667, 0.1667, 0.3626], ["N", 0.8333, 0.5, 0.3626], ["N", 0.0, 0.8333, 0.3626], ["N", 1.0, 0.3333, 0.3626], ["H", 0.3333, 1.0, 0.3409], ["H", 0.1667, 0.1667, 0.3409], ["H", 0.3333, 0.5, 0.3409], ["H", 0.5, 0.8333, 0.3409], ["H", 0.6667, 0.6667, 0.3409], ["H", 0.6667, 0.1667, 0.3409], ["H", 0.8333, 0.5, 0.3409], ["H", 0.0, 0.8333, 0.3409], ["H", 1.0, 0.3333, 0.3409], ["Ga", 0.0034, 0.5086, 0.0029], ["Ga", 0.1677, 0.8398, 0.9984], ["Ga", 0.0032, 0.0046, 0.0018], ["Ga", 0.1661, 0.339, 0.9999], ["Ga", 0.3402, 0.674, 0.9992], ["Ga", 0.3388, 0.1746, 0.9977], ["Ga", 0.504, 0.5004, 0.0012], ["Ga", 0.6703, 0.8403, 0.0013], ["Ga", 0.5034, 0.0037, 0.9979], ["Ga", 0.6694, 0.3389, 0.0011], ["Ga", 0.8328, 0.6689, 0.0007], ["Ga", 0.8366, 0.1738, 0.0026], ["N", 0.1744, 0.677, 0.0129], ["N", 0.3358, 0.0048, 0.0115], ["N", 0.1706, 0.1722, 0.0126], ["N", 0.3358, 0.5053, 0.0133], ["N", 0.5036, 0.839, 0.0138], ["N", 0.5013, 0.3335, 0.0151], ["N", 0.6691, 0.6729, 0.0137], ["N", 0.8375, 0.0063, 0.0147], ["N", 0.6672, 0.169, 0.0134], ["N", 0.8347, 0.5059, 0.0147], ["N", 0.0012, 0.8363, 0.014], ["N", 0.0016, 0.3397, 0.0153], ["Ga", 0.1689, 0.6692, 0.055], ["Ga", 0.334, 0.0011, 0.054], ["Ga", 0.1683, 0.168, 0.0548], ["Ga", 0.3338, 0.501, 0.0549], ["Ga", 0.5002, 0.8342, 0.0552], ["Ga", 0.4996, 0.3326, 0.0557], ["Ga", 0.667, 0.6674, 0.0554], ["Ga", 0.8339, 0.0005, 0.0559], ["Ga", 0.6659, 0.1663, 0.0552], ["Ga", 0.8329, 0.5005, 0.0559], ["Ga", 0.0005, 0.8333, 0.0553], ["Ga", 0.0007, 0.334, 0.0561], ["N", 0.0, 0.5, 0.0689], ["N", 0.1667, 0.8333, 0.0689], ["N", 0.0, 0.0, 0.0689], ["N", 0.1667, 0.3333, 0.0689], ["N", 0.3333, 0.6667, 0.0689], ["N", 0.3333, 0.1667, 0.0689], ["N", 0.5, 0.5, 0.0689], ["N", 0.6667, 0.8333, 0.0689], ["N", 0.5, 0.0, 0.0689], ["N", 0.6667, 0.3333, 0.0689], ["N", 0.8333, 0.6667, 0.0689], ["N", 0.8333, 0.1667, 0.0689], ["Ga", 0.0, 0.5, 0.1106], ["Ga", 0.1667, 0.8333, 0.1106], ["Ga", 0.0, 0.0, 0.1106], ["Ga", 0.1667, 0.3333, 0.1106], ["Ga", 0.3333, 0.6667, 0.1106], ["Ga", 0.3333, 0.1667, 0.1106], ["Ga", 0.5, 0.5, 0.1106], ["Ga", 0.6667, 0.8333, 0.1106], ["Ga", 0.5, 0.0, 0.1106], ["Ga", 0.6667, 0.3333, 0.1106], ["Ga", 0.8333, 0.6667, 0.1106], ["Ga", 0.8333, 0.1667, 0.1106], ["N", 0.1667, 0.6667, 0.1242], ["N", 0.3333, 1.0, 0.1242], ["N", 0.1667, 0.1667, 0.1242], ["N", 0.3333, 0.5, 0.1242], ["N", 0.5, 0.8333, 0.1242], ["N", 0.5, 0.3333, 0.1242], ["N", 0.6667, 0.6667, 0.1242], ["N", 0.8333, 1.0, 0.1242], ["N", 0.6667, 0.1667, 0.1242], ["N", 0.8333, 0.5, 0.1242], ["N", 0.0, 0.8333, 0.1242], ["N", 1.0, 0.3333, 0.1242], ["Ga", 0.1667, 0.6667, 0.1659], ["Ga", 0.3333, 1.0, 0.1659], ["Ga", 0.1667, 0.1667, 0.1659], ["Ga", 0.3333, 0.5, 0.1659], ["Ga", 0.5, 0.8333, 0.1659], ["Ga", 0.5, 0.3333, 0.1659], ["Ga", 0.6667, 0.6667, 0.1659], ["Ga", 0.8333, 1.0, 0.1659], ["Ga", 0.6667, 0.1667, 0.1659], ["Ga", 0.8333, 0.5, 0.1659], ["Ga", 0.0, 0.8333, 0.1659], ["Ga", 1.0, 0.3333, 0.1659], ["N", 0.0, 0.5, 0.1795], ["N", 0.1667, 0.8333, 0.1795], ["N", 0.0, 0.0, 0.1795], ["N", 0.1667, 0.3333, 0.1795], ["N", 0.3333, 0.6667, 0.1795], ["N", 0.3333, 0.1667, 0.1795], ["N", 0.5, 0.5, 0.1795], ["N", 0.6667, 0.8333, 0.1795], ["N", 0.5, 0.0, 0.1795], ["N", 0.6667, 0.3333, 0.1795], ["N", 0.8333, 0.6667, 0.1795], ["N", 0.8333, 0.1667, 0.1795], ["Ga", 0.0, 0.5, 0.2212], ["Ga", 0.1667, 0.8333, 0.2212], ["Ga", 0.0, 0.0, 0.2212], ["Ga", 0.1667, 0.3333, 0.2212], ["Ga", 0.3333, 0.6667, 0.2212], ["Ga", 0.3333, 0.1667, 0.2212], ["Ga", 0.5, 0.5, 0.2212], ["Ga", 0.6667, 0.8333, 0.2212], ["Ga", 0.5, 0.0, 0.2212], ["Ga", 0.6667, 0.3333, 0.2212], ["Ga", 0.8333, 0.6667, 0.2212], ["Ga", 0.8333, 0.1667, 0.2212], ["N", 0.1667, 0.6667, 0.2349], ["N", 0.3333, 1.0, 0.2349], ["N", 0.1667, 0.1667, 0.2349], ["N", 0.3333, 0.5, 0.2349], ["N", 0.5, 0.8333, 0.2349], ["N", 0.5, 0.3333, 0.2349], ["N", 0.6667, 0.6667, 0.2349], ["N", 0.8333, 1.0, 0.2349], ["N", 0.6667, 0.1667, 0.2349], ["N", 0.8333, 0.5, 0.2349], ["N", 0.0, 0.8333, 0.2349], ["N", 1.0, 0.3333, 0.2349], ["H", 0.3333, 1.0, 0.2566], ["H", 0.1667, 0.1667, 0.2566], ["H", 0.3333, 0.5, 0.2566], ["H", 0.5, 0.8333, 0.2566], ["H", 0.6667, 0.6667, 0.2566], ["H", 0.6667, 0.1667, 0.2566], ["H", 0.8333, 0.5, 0.2566], ["H", 0.0, 0.8333, 0.2566], ["H", 1.0, 0.3333, 0.2566], ["Nb", 0.7356, 0.9588, 0.77], ["O", 0.9775, 0.9798, 0.6352], ["O", 0.9723, 0.3549, 0.8628], ["O", 0.8246, 0.1427, 0.6361], ["O", 0.102, 0.1898, 0.8558], ["Nb", 0.6517, 0.0032, 0.6548], ["O", 0.5573, 0.7244, 0.9126], ["O", 0.841, 0.6871, 0.9607], ["O", 0.0035, 0.5192, 0.9641], ["Nb", 0.4478, 0.6553, 0.665], ["O", 0.9785, 0.1945, 0.9132], ["O", 0.9697, 0.2614, 0.8123], ["O", 0.8945, 0.3626, 0.7158], ["O", 0.6933, 0.9939, 0.9123], ["Nb", 0.6269, 0.5982, 0.7853], ["O", 0.4435, 0.1397, 0.8062], ["O", 0.9975, 0.4675, 0.6381], ["O", 0.3071, 0.6072, 0.8603], ["O", 0.5514, 0.5433, 0.8206], ["O", 0.1595, 0.7639, 0.8615], ["O", 0.133, 0.47, 0.9126], ["O", 0.7057, 0.4283, 0.692], ["O", 0.5245, 0.0245, 0.6346], ["Nb", 0.2834, 0.2393, 0.6595], ["O", 0.9857, 0.7488, 0.9031], ["O", 0.7065, 0.223, 0.8344], ["O", 0.77, 0.7296, 0.8695], ["O", 0.0933, 0.5646, 0.8157], ["Nb", 0.6849, 0.2624, 0.7074], ["Nb", 0.621, 0.4922, 0.6636], ["Nb", 0.3482, 0.786, 0.8596], ["Nb", 0.0954, 0.3158, 0.8841], ["O", 0.378, 0.6973, 0.9594], ["Nb", 0.983, 0.876, 0.7888], ["O", 0.845, 0.3983, 0.7892], ["Nb", 0.9739, 0.1095, 0.8257], ["O", 0.5274, 0.4349, 0.9097], ["O", 0.1721, 0.3003, 0.6384], ["La", 0.4253, 0.1909, 0.7589], ["O", 0.6354, 0.9414, 0.7349], ["La", 0.4953, 0.5443, 0.8673], ["O", 0.1313, 0.8326, 0.6381], ["La", 0.0071, 0.337, 0.6706], ["O", 0.9806, 0.9907, 0.9614], ["O", 0.3189, 0.7418, 0.728], ["La", 0.7062, 0.1921, 0.8848], ["O", 0.614, 0.6448, 0.68], ["Nb", 0.7239, 0.8627, 0.8808], ["O", 0.6779, 0.2657, 0.7466], ["Nb", 0.9908, 0.3818, 0.9403], ["Nb", 0.9713, 0.7219, 0.8616], ["O", 0.9181, 0.9307, 0.7526], ["O", 0.8714, 0.1538, 0.7604], ["O", 0.8268, 0.6765, 0.6401], ["O", 0.6335, 0.009, 0.7929], ["Nb", 0.9308, 0.4207, 0.8256], ["Nb", 0.0431, 0.0273, 0.7184], ["O", 0.4464, 0.3478, 0.681], ["Nb", 0.5392, 0.0634, 0.8216], ["O", 0.1507, 0.361, 0.9619], ["O", 0.2071, 0.1103, 0.7379], ["La", 0.3607, 0.4937, 0.9349], ["Nb", 0.907, 0.3391, 0.7564], ["O", 0.4928, 0.1037, 0.7077], ["O", 0.0908, 0.0742, 0.8015], ["O", 0.8763, 0.9077, 0.9144], ["O", 0.5386, 0.1922, 0.9118], ["O", 0.5055, 0.9814, 0.959], ["O", 0.6742, 0.3472, 0.9626], ["O", 0.3434, 0.1657, 0.6326], ["O", 0.284, 0.379, 0.8887], ["O", 0.4116, 0.9651, 0.7576], ["O", 0.2998, 0.5196, 0.6822], ["O", 0.4814, 0.5118, 0.6369], ["O", 0.0862, 0.472, 0.7595], ["O", 0.6491, 0.3949, 0.6338], ["O", 0.8482, 0.3563, 0.9175], ["O", 0.493, 0.0097, 0.8601], ["O", 0.6564, 0.8508, 0.6367], ["O", 0.1718, 0.0838, 0.6802], ["O", 0.734, 0.1471, 0.6849], ["Nb", 0.9764, 0.8207, 0.939], ["O", 0.5143, 0.4835, 0.9636], ["O", 0.1151, 0.8401, 0.7761], ["Nb", 0.4629, 0.9173, 0.7232], ["O", 0.9667, 0.8505, 0.6949], ["O", 0.1329, 0.8523, 0.9594], ["O", 0.5401, 0.4413, 0.7636], ["O", 0.9894, 0.8385, 0.8317], ["La", 0.2406, 0.7214, 0.7764], ["Nb", 0.8438, 0.0256, 0.9405], ["O", 0.6921, 0.8877, 0.962], ["O", 0.8314, 0.0252, 0.8588], ["O", 0.8245, 0.6847, 0.7864], ["Nb", 0.9854, 0.8421, 0.6552], ["O", 0.3788, 0.84, 0.8197], ["O", 0.8738, 0.5369, 0.8494], ["O", 0.866, 0.1871, 0.9624], ["O", 0.3835, 0.8318, 0.9029], ["O", 0.5613, 0.8021, 0.8603], ["O", 0.829, 0.939, 0.8042], ["Nb", 0.4959, 0.8459, 0.9329], ["O", 0.36, 0.1981, 0.9586], ["Nb", 0.528, 0.3104, 0.9376], ["O", 0.3571, 0.6808, 0.6344], ["O", 0.9993, 0.1525, 0.7058], ["O", 0.6076, 0.7485, 0.7719], ["O", 0.5137, 0.8517, 0.6822]]}, "structure_after_r2scan": {"lattice_angstrom": [[9.567, 5.524, 0.0], [-9.567, 5.524, 0.0], [0.0, 0.0, 46.96]], "sites_fractional": [["Ga", 0.9976, 0.4948, 0.6002], ["Ga", 0.1627, 0.8273, 0.598], ["Ga", 0.9981, 0.9977, 0.5967], ["Ga", 0.1623, 0.326, 0.5986], ["Ga", 0.3313, 0.6652, 0.5957], ["Ga", 0.3305, 0.1627, 0.594], ["Ga", 0.4921, 0.4966, 0.5976], ["Ga", 0.6638, 0.8304, 0.5971], ["Ga", 0.4987, 0.9999, 0.5957], ["Ga", 0.662, 0.3387, 0.599], ["Ga", 0.8299, 0.6641, 0.5976], ["Ga", 0.8311, 0.1647, 0.5974], ["N", 0.1621, 0.6623, 0.5843], ["N", 0.3293, 0.9935, 0.5836], ["N", 0.1627, 0.163, 0.5829], ["N", 0.3257, 0.494, 0.5837], ["N", 0.4999, 0.8338, 0.5828], ["N", 0.4955, 0.3328, 0.5831], ["N", 0.662, 0.6628, 0.5844], ["N", 0.8314, 0.9969, 0.5838], ["N", 0.6657, 0.172, 0.5846], ["N", 0.8328, 0.4993, 0.5849], ["N", 0.9978, 0.8309, 0.5836], ["N", 0.9985, 0.3291, 0.5844], ["Ga", 0.1652, 0.6656, 0.5427], ["Ga", 0.3324, 0.9982, 0.5419], ["Ga", 0.1655, 0.1668, 0.5418], ["Ga", 0.3319, 0.4984, 0.5423], ["Ga", 0.5003, 0.8335, 0.5417], ["Ga", 0.5004, 0.3341, 0.5419], ["Ga", 0.6662, 0.6662, 0.5425], ["Ga", 0.8333, 0.9998, 0.5423], ["Ga", 0.6672, 0.1685, 0.5427], ["Ga", 0.8338, 0.4999, 0.5431], ["Ga", 0.9999, 0.8331, 0.5423], ["Ga", 0.0004, 0.3333, 0.5429], ["N", 0.0, 0.5, 0.5285], ["N", 0.1667, 0.8333, 0.5285], ["N", 0.0, 0.0, 0.5285], ["N", 0.1667, 0.3333, 0.5285], ["N", 0.3333, 0.6667, 0.5285], ["N", 0.3333, 0.1667, 0.5285], ["N", 0.5, 0.5, 0.5285], ["N", 0.6667, 0.8333, 0.5285], ["N", 0.5, 0.0, 0.5285], ["N", 0.6667, 0.3333, 0.5285], ["N", 0.8333, 0.6667, 0.5285], ["N", 0.8333, 0.1667, 0.5285], ["Ga", 0.0, 0.5, 0.4869], ["Ga", 0.1667, 0.8333, 0.4869], ["Ga", 0.0, 0.0, 0.4869], ["Ga", 0.1667, 0.3333, 0.4869], ["Ga", 0.3333, 0.6667, 0.4869], ["Ga", 0.3333, 0.1667, 0.4869], ["Ga", 0.5, 0.5, 0.4869], ["Ga", 0.6667, 0.8333, 0.4869], ["Ga", 0.5, 0.0, 0.4869], ["Ga", 0.6667, 0.3333, 0.4869], ["Ga", 0.8333, 0.6667, 0.4869], ["Ga", 0.8333, 0.1667, 0.4869], ["N", 0.1667, 0.6667, 0.4732], ["N", 0.3333, 1.0, 0.4732], ["N", 0.1667, 0.1667, 0.4732], ["N", 0.3333, 0.5, 0.4732], ["N", 0.5, 0.8333, 0.4732], ["N", 0.5, 0.3333, 0.4732], ["N", 0.6667, 0.6667, 0.4732], ["N", 0.8333, 1.0, 0.4732], ["N", 0.6667, 0.1667, 0.4732], ["N", 0.8333, 0.5, 0.4732], ["N", 0.0, 0.8333, 0.4732], ["N", 1.0, 0.3333, 0.4732], ["Ga", 0.1667, 0.6667, 0.4316], ["Ga", 0.3333, 1.0, 0.4316], ["Ga", 0.1667, 0.1667, 0.4316], ["Ga", 0.3333, 0.5, 0.4316], ["Ga", 0.5, 0.8333, 0.4316], ["Ga", 0.5, 0.3333, 0.4316], ["Ga", 0.6667, 0.6667, 0.4316], ["Ga", 0.8333, 1.0, 0.4316], ["Ga", 0.6667, 0.1667, 0.4316], ["Ga", 0.8333, 0.5, 0.4316], ["Ga", 0.0, 0.8333, 0.4316], ["Ga", 1.0, 0.3333, 0.4316], ["N", 0.0, 0.5, 0.4179], ["N", 0.1667, 0.8333, 0.4179], ["N", 0.0, 0.0, 0.4179], ["N", 0.1667, 0.3333, 0.4179], ["N", 0.3333, 0.6667, 0.4179], ["N", 0.3333, 0.1667, 0.4179], ["N", 0.5, 0.5, 0.4179], ["N", 0.6667, 0.8333, 0.4179], ["N", 0.5, 0.0, 0.4179], ["N", 0.6667, 0.3333, 0.4179], ["N", 0.8333, 0.6667, 0.4179], ["N", 0.8333, 0.1667, 0.4179], ["Ga", 0.0, 0.5, 0.3763], ["Ga", 0.1667, 0.8333, 0.3763], ["Ga", 0.0, 0.0, 0.3763], ["Ga", 0.1667, 0.3333, 0.3763], ["Ga", 0.3333, 0.6667, 0.3763], ["Ga", 0.3333, 0.1667, 0.3763], ["Ga", 0.5, 0.5, 0.3763], ["Ga", 0.6667, 0.8333, 0.3763], ["Ga", 0.5, 0.0, 0.3763], ["Ga", 0.6667, 0.3333, 0.3763], ["Ga", 0.8333, 0.6667, 0.3763], ["Ga", 0.8333, 0.1667, 0.3763], ["N", 0.1667, 0.6667, 0.3626], ["N", 0.3333, 1.0, 0.3626], ["N", 0.1667, 0.1667, 0.3626], ["N", 0.3333, 0.5, 0.3626], ["N", 0.5, 0.8333, 0.3626], ["N", 0.5, 0.3333, 0.3626], ["N", 0.6667, 0.6667, 0.3626], ["N", 0.8333, 1.0, 0.3626], ["N", 0.6667, 0.1667, 0.3626], ["N", 0.8333, 0.5, 0.3626], ["N", 0.0, 0.8333, 0.3626], ["N", 1.0, 0.3333, 0.3626], ["H", 0.3333, 1.0, 0.3409], ["H", 0.1667, 0.1667, 0.3409], ["H", 0.3333, 0.5, 0.3409], ["H", 0.5, 0.8333, 0.3409], ["H", 0.6667, 0.6667, 0.3409], ["H", 0.6667, 0.1667, 0.3409], ["H", 0.8333, 0.5, 0.3409], ["H", 0.0, 0.8333, 0.3409], ["H", 1.0, 0.3333, 0.3409], ["Ga", 0.0041, 0.5058, 0.002], ["Ga", 0.1683, 0.8377, 0.9985], ["Ga", 0.0037, 0.0015, 0.0014], ["Ga", 0.1677, 0.3372, 0.9996], ["Ga", 0.3418, 0.6708, 0.9994], ["Ga", 0.3401, 0.1723, 0.9975], ["Ga", 0.5035, 0.497, 0.0007], ["Ga", 0.6708, 0.8385, 0.0013], ["Ga", 0.503, 0.0009, 0.9981], ["Ga", 0.6699, 0.3363, 0.0006], ["Ga", 0.8336, 0.6669, 0.0007], ["Ga", 0.8382, 0.1711, 0.0022], ["N", 0.1749, 0.6742, 0.0125], ["N", 0.3362, 0.0026, 0.0118], ["N", 0.1715, 0.1699, 0.0123], ["N", 0.3367, 0.5027, 0.0135], ["N", 0.5042, 0.8373, 0.014], ["N", 0.5027, 0.3314, 0.015], ["N", 0.6689, 0.6701, 0.0134], ["N", 0.8386, 0.004, 0.0147], ["N", 0.6684, 0.1666, 0.0131], ["N", 0.8359, 0.5035, 0.0143], ["N", 0.0017, 0.8338, 0.014], ["N", 0.0028, 0.3379, 0.0149], ["Ga", 0.1687, 0.6687, 0.0548], ["Ga", 0.334, 0.0008, 0.0541], ["Ga", 0.1684, 0.1677, 0.0546], ["Ga", 0.3337, 0.5005, 0.0549], ["Ga", 0.5002, 0.8341, 0.0552], ["Ga", 0.4998, 0.3324, 0.0555], ["Ga", 0.6667, 0.6669, 0.0552], ["Ga", 0.834, 0.0004, 0.0559], ["Ga", 0.666, 0.1662, 0.055], ["Ga", 0.8331, 0.5002, 0.0556], ["Ga", 0.0004, 0.8331, 0.0554], ["Ga", 0.0008, 0.3339, 0.0558], ["N", 0.0, 0.5, 0.0689], ["N", 0.1667, 0.8333, 0.0689], ["N", 0.0, 0.0, 0.0689], ["N", 0.1667, 0.3333, 0.0689], ["N", 0.3333, 0.6667, 0.0689], ["N", 0.3333, 0.1667, 0.0689], ["N", 0.5, 0.5, 0.0689], ["N", 0.6667, 0.8333, 0.0689], ["N", 0.5, 0.0, 0.0689], ["N", 0.6667, 0.3333, 0.0689], ["N", 0.8333, 0.6667, 0.0689], ["N", 0.8333, 0.1667, 0.0689], ["Ga", 0.0, 0.5, 0.1106], ["Ga", 0.1667, 0.8333, 0.1106], ["Ga", 0.0, 0.0, 0.1106], ["Ga", 0.1667, 0.3333, 0.1106], ["Ga", 0.3333, 0.6667, 0.1106], ["Ga", 0.3333, 0.1667, 0.1106], ["Ga", 0.5, 0.5, 0.1106], ["Ga", 0.6667, 0.8333, 0.1106], ["Ga", 0.5, 0.0, 0.1106], ["Ga", 0.6667, 0.3333, 0.1106], ["Ga", 0.8333, 0.6667, 0.1106], ["Ga", 0.8333, 0.1667, 0.1106], ["N", 0.1667, 0.6667, 0.1242], ["N", 0.3333, 1.0, 0.1242], ["N", 0.1667, 0.1667, 0.1242], ["N", 0.3333, 0.5, 0.1242], ["N", 0.5, 0.8333, 0.1242], ["N", 0.5, 0.3333, 0.1242], ["N", 0.6667, 0.6667, 0.1242], ["N", 0.8333, 1.0, 0.1242], ["N", 0.6667, 0.1667, 0.1242], ["N", 0.8333, 0.5, 0.1242], ["N", 0.0, 0.8333, 0.1242], ["N", 1.0, 0.3333, 0.1242], ["Ga", 0.1667, 0.6667, 0.1659], ["Ga", 0.3333, 1.0, 0.1659], ["Ga", 0.1667, 0.1667, 0.1659], ["Ga", 0.3333, 0.5, 0.1659], ["Ga", 0.5, 0.8333, 0.1659], ["Ga", 0.5, 0.3333, 0.1659], ["Ga", 0.6667, 0.6667, 0.1659], ["Ga", 0.8333, 1.0, 0.1659], ["Ga", 0.6667, 0.1667, 0.1659], ["Ga", 0.8333, 0.5, 0.1659], ["Ga", 0.0, 0.8333, 0.1659], ["Ga", 1.0, 0.3333, 0.1659], ["N", 0.0, 0.5, 0.1795], ["N", 0.1667, 0.8333, 0.1795], ["N", 0.0, 0.0, 0.1795], ["N", 0.1667, 0.3333, 0.1795], ["N", 0.3333, 0.6667, 0.1795], ["N", 0.3333, 0.1667, 0.1795], ["N", 0.5, 0.5, 0.1795], ["N", 0.6667, 0.8333, 0.1795], ["N", 0.5, 0.0, 0.1795], ["N", 0.6667, 0.3333, 0.1795], ["N", 0.8333, 0.6667, 0.1795], ["N", 0.8333, 0.1667, 0.1795], ["Ga", 0.0, 0.5, 0.2212], ["Ga", 0.1667, 0.8333, 0.2212], ["Ga", 0.0, 0.0, 0.2212], ["Ga", 0.1667, 0.3333, 0.2212], ["Ga", 0.3333, 0.6667, 0.2212], ["Ga", 0.3333, 0.1667, 0.2212], ["Ga", 0.5, 0.5, 0.2212], ["Ga", 0.6667, 0.8333, 0.2212], ["Ga", 0.5, 0.0, 0.2212], ["Ga", 0.6667, 0.3333, 0.2212], ["Ga", 0.8333, 0.6667, 0.2212], ["Ga", 0.8333, 0.1667, 0.2212], ["N", 0.1667, 0.6667, 0.2349], ["N", 0.3333, 1.0, 0.2349], ["N", 0.1667, 0.1667, 0.2349], ["N", 0.3333, 0.5, 0.2349], ["N", 0.5, 0.8333, 0.2349], ["N", 0.5, 0.3333, 0.2349], ["N", 0.6667, 0.6667, 0.2349], ["N", 0.8333, 1.0, 0.2349], ["N", 0.6667, 0.1667, 0.2349], ["N", 0.8333, 0.5, 0.2349], ["N", 0.0, 0.8333, 0.2349], ["N", 1.0, 0.3333, 0.2349], ["H", 0.3333, 1.0, 0.2566], ["H", 0.1667, 0.1667, 0.2566], ["H", 0.3333, 0.5, 0.2566], ["H", 0.5, 0.8333, 0.2566], ["H", 0.6667, 0.6667, 0.2566], ["H", 0.6667, 0.1667, 0.2566], ["H", 0.8333, 0.5, 0.2566], ["H", 0.0, 0.8333, 0.2566], ["H", 1.0, 0.3333, 0.2566], ["Nb", 0.7349, 0.9228, 0.769], ["O", 0.0144, 0.9905, 0.637], ["O", 0.967, 0.3228, 0.862], ["O", 0.8157, 0.1345, 0.6363], ["O", 0.0935, 0.1614, 0.8561], ["Nb", 0.6483, 0.9883, 0.6548], ["O", 0.57, 0.7173, 0.9147], ["O", 0.8398, 0.6772, 0.9606], ["O", 0.0056, 0.509, 0.9631], ["Nb", 0.4339, 0.6359, 0.6645], ["O", 0.9816, 0.1765, 0.9135], ["O", 0.9504, 0.2152, 0.812], ["O", 0.8812, 0.3376, 0.7161], ["O", 0.6933, 0.982, 0.9128], ["Nb", 0.6259, 0.5599, 0.7825], ["O", 0.4368, 0.0993, 0.8071], ["O", 0.9921, 0.4624, 0.6379], ["O", 0.2992, 0.5653, 0.86], ["O", 0.5415, 0.4986, 0.817], ["O", 0.1598, 0.7269, 0.8617], ["O", 0.1334, 0.4522, 0.9109], ["O", 0.6456, 0.3666, 0.6944], ["O", 0.5201, 0.0117, 0.6353], ["Nb", 0.2109, 0.1683, 0.6605], ["O", 0.9867, 0.7313, 0.9033], ["O", 0.7011, 0.1932, 0.8335], ["O", 0.7566, 0.6907, 0.8716], ["O", 0.0905, 0.523, 0.8153], ["Nb", 0.6698, 0.223, 0.709], ["Nb", 0.557, 0.4319, 0.6666], ["Nb", 0.3512, 0.7487, 0.8597], ["Nb", 0.0983, 0.2952, 0.8838], ["O", 0.3863, 0.6888, 0.9601], ["Nb", 0.979, 0.8445, 0.7884], ["O", 0.842, 0.3647, 0.7885], ["Nb", 0.9592, 0.0692, 0.8274], ["O", 0.5298, 0.4237, 0.9092], ["O", 0.1484, 0.2795, 0.6382], ["La", 0.4171, 0.1503, 0.7601], ["O", 0.628, 0.9029, 0.7348], ["La", 0.4924, 0.5054, 0.8637], ["O", 0.1359, 0.8105, 0.6376], ["La", 0.0109, 0.3398, 0.6709], ["O", 0.9797, 0.9796, 0.9614], ["O", 0.3121, 0.7017, 0.7282], ["La", 0.7043, 0.1713, 0.8841], ["O", 0.583, 0.5966, 0.6825], ["Nb", 0.7125, 0.8221, 0.8831], ["O", 0.6665, 0.219, 0.7481], ["Nb", 0.9941, 0.3704, 0.9398], ["Nb", 0.9756, 0.6903, 0.8623], ["O", 0.9185, 0.9005, 0.7517], ["O", 0.8706, 0.1167, 0.7566], ["O", 0.8422, 0.6928, 0.637], ["O", 0.6351, 0.9759, 0.7924], ["Nb", 0.9234, 0.3861, 0.8254], ["Nb", 0.0418, 0.9905, 0.716], ["O", 0.3738, 0.3013, 0.6801], ["Nb", 0.5388, 0.027, 0.8213], ["O", 0.1559, 0.356, 0.9614], ["O", 0.1989, 0.0573, 0.7366], ["La", 0.3642, 0.4879, 0.9329], ["Nb", 0.9009, 0.3021, 0.756], ["O", 0.4818, 0.0632, 0.7085], ["O", 0.082, 0.0345, 0.8032], ["O", 0.8754, 0.8911, 0.9145], ["O", 0.5386, 0.1799, 0.911], ["O", 0.5002, 0.9731, 0.959], ["O", 0.6744, 0.3387, 0.962], ["O", 0.3131, 0.148, 0.6328], ["O", 0.2836, 0.3489, 0.8889], ["O", 0.4059, 0.9255, 0.7583], ["O", 0.2769, 0.5116, 0.681], ["O", 0.4693, 0.5018, 0.6366], ["O", 0.0809, 0.4321, 0.7587], ["O", 0.6342, 0.3815, 0.636], ["O", 0.849, 0.3371, 0.9171], ["O", 0.4971, 0.9738, 0.8598], ["O", 0.6589, 0.8406, 0.6368], ["O", 0.1672, 0.0013, 0.6807], ["O", 0.7299, 0.1136, 0.6872], ["Nb", 0.9765, 0.8074, 0.9387], ["O", 0.505, 0.4677, 0.9633], ["O", 0.1119, 0.8064, 0.7768], ["Nb", 0.4552, 0.8779, 0.7234], ["O", 0.9406, 0.8114, 0.6953], ["O", 0.133, 0.8433, 0.9594], ["O", 0.5421, 0.4031, 0.7605], ["O", 0.9817, 0.8, 0.8328], ["La", 0.235, 0.6842, 0.7766], ["Nb", 0.8473, 0.0168, 0.9398], ["O", 0.6916, 0.8829, 0.9622], ["O", 0.818, 0.9849, 0.8588], ["O", 0.8222, 0.6503, 0.7862], ["Nb", 0.9982, 0.8294, 0.6559], ["O", 0.3777, 0.8016, 0.82], ["O", 0.8722, 0.5044, 0.8495], ["O", 0.8704, 0.1781, 0.9625], ["O", 0.3851, 0.8019, 0.9031], ["O", 0.5504, 0.7578, 0.8609], ["O", 0.8223, 0.8993, 0.8035], ["Nb", 0.501, 0.8399, 0.9342], ["O", 0.3615, 0.1846, 0.9583], ["Nb", 0.5272, 0.2973, 0.937], ["O", 0.355, 0.6741, 0.6338], ["O", 0.0504, 0.1398, 0.6949], ["O", 0.609, 0.7125, 0.7698], ["O", 0.5061, 0.829, 0.6819]]}, "definitions": "The barrier for holes is the channel's valence edge less the insulator's, and that for electrons is the insulator's conduction edge less the channel's. By our own rule, the glass's valence edge passes over one filled level for every 20 anions, which in oxides usually puts it 0.2 to 0.7 eV under the highest, and with nitrogen can put it further. Its conduction edge passes over up to as many empty levels that are spread over fewer than ten atoms.", "run_times": ["r²SCAN and HSE06 on the channel's crystal (4 atoms): 11 s on 16 vCPUs (Intel Xeon).", "melt, quench and vibrations of the glass with PET-MAD, 6 runs (99 atoms): 1,762 to 2,413 s each on 4 vCPUs (AMD EPYC).", "r²SCAN relaxation of the glass in the DFT code, 6 runs (99 atoms): 190 to 1,430 s each on 16 vCPUs (Intel Xeon).", "levels of the glass in the DFT code, once with HSE06 and twice with dielectric-dependent PBE0, 6 runs (99 atoms): 485 to 938 s each on 16 vCPUs (Intel Xeon).", "melt and quench of the insulator on the channel with PET-MAD, 10 runs (276 atoms): 1,165 to 1,788 s each on 16 vCPUs (AMD EPYC).", "r²SCAN relaxation of the stack in the DFT code, 10 runs (366 atoms): 422 to 1,496 s each on 16 vCPUs (Intel Xeon)."]}